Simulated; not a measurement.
{"formula": "Ti3N2", "space_group": "P-3m1", "property": "magnetic ground state among collinear orders", "method": {"name": "r²SCAN", "program": "dft", "known_error": "On metals with no moment on V to Ni or in an f shell in our tests, it told rightly whether a magnet has a net moment or is an antiferromagnet in 4 of 7, gave moments to 7 of 18 that have no magnetic order, and made weak magnets' moments several times too large. Its competing phases and elements may have used any of our builds. Put on one zero, their energies agreed within 0.13 meV per atom in nine of ten, but about one magnetic run in fifty ended in another state."}, "notes": ["The moments are spins alone, and a site's is that within a sphere whose radius is about 0.4 of its atom's shortest bond.", "A label such as Ti1 counts that element's sites, in the structure's order."], "caution": "Some of these results are doubtful; see the notes after them.", "structure": {"cell": {"a": 3.011, "c": 7.171}, "sites": [["Ti", "1a", 0, 0, 0], ["Ti", "2d", "1/3", "2/3", 0.326], ["N", "2d", "1/3", "2/3", 0.8268]], "relaxed_in": "r²SCAN", "starting_structure": "a calculated one from the Alexandria database"}, "values": {"magnetic_order": "ferromagnetic", "kind_of_order_is_decided_in_this_method": false, "net_moment_μB_per_formula_unit": 0.57, "magnetisation_T": 0.12, "site_moments_μB": {"Ti1": -0.04, "Ti2": 0.17}, "spin_polarisation_at_fermi_level_percent": -2, "list_of_orders": [{"order": "parallel spins", "energy_meV_per_magnetic_atom": 0}, {"order": "no moments", "energy_meV_per_magnetic_atom": 7.0}]}, "ground_state": {"method": "r²SCAN", "program": "dft", "energy_above_hull_meV_per_atom": 86}, "notes_on_the_results": {"notes": ["By their coarse meshes of k-points, the list's energies can be several meV off.", "The polarisation is averaged over about 0.1 eV, and is negative since it favours the minority spin.", "Another structure of this formula, one built by analogy with a form of Hf₃N₂, in space group R-3m, lies 76 meV per atom below the crystal.", "The magnetic order is undecided, since a rougher run with opposed spins, which are slight within the atomic spheres, ended near or below parallel spins and wasn't followed up. The values are for the lowest of the other states. DFT often gives a metal weak moments that the real one lacks, so this one's may not be real.", "No state is clearly lower than this one, of those found from nine collinear starts. The list's distances and energies, per magnetic atom, are from rougher runs with fewer k-points, on the structure relaxed from parallel spins. With the two compared states relaxed and with the full k-points, the best other state lies 5.2 meV per magnetic atom higher. One rougher run, whose opposed spins are slight within the atomic spheres, ended 2.8 meV per magnetic atom above parallel spins, and isn't counted among the other states. So parallel spins may lead by less or not at all. The atoms that count as magnetic here are 2/3 of the Ti."]}}